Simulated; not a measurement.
{"reaction": "WOCl4(thf) → WOCl4 + THF", "what": "Loss of thf from tetrachlorooxo(tetrahydrofuran)tungsten as a neutral molecule, in the gas", "ligands": {"thf": "tetrahydrofuran"}, "about": "Each species is calculated as one uncharged molecule in vacuum, in its lowest form found, whatever its form in a real solid, liquid or vapour. Molecules are chosen to fill series, and some have never been made.", "series": ["Loss of L from WOCl4L as a neutral molecule, in the gas"], "method": {"program": "The DFT code, in Gaussian basis sets, with all electrons and scalar relativity (X2C).", "structures": "Shapes, conformers and spins were searched with the learned potential OrbMol-v2. The lowest few of each spin were then relaxed in PBE0-D3(BJ), which also gave the harmonic vibrations. That used x2c-TZVPPall on C and H, and the energies' basis on other atoms.", "energies": "Single points on those structures, each with a search for lower electronic states, in x2c-TZVPPall (quadruple zeta from K on) with added diffuse functions, and with no counterpoise correction. Open shells are unrestricted, and so is a singlet where that lowers it. Each species has the spin that is lowest in ωB97M-V, which is the main method. ωB97M(2) is a double hybrid.", "CCSD(T)": "On restricted Hartree–Fock orbitals, in x2c-TZVPPall, plus MP2's change on going to x2c-QZVPPall with added diffuse functions. Hf to Hg instead have cc-pwCVTZ-PP and cc-pwCVQZ-PP, with core potentials. The valence is correlated, with any shells just under it, and the rest is frozen. It isn't extrapolated to a complete basis.", "thermal_terms": "An ideal gas at 1 bar, of rigid rotors with PBE0-D3(BJ)'s unscaled harmonic vibrations. The entropy of modes under about 100 cm⁻¹ is damped by Grimme's formula. Only one conformer counts, so entropies and free energies of floppy molecules are rough. All the methods share these terms, and the spin–orbit shift.", "charges_and_bond_orders": "Intrinsic charges and spin populations come from the DFT code's own form of intrinsic atomic orbitals, and bond orders are Wiberg–Mayer indices in similar orbitals.", "spin_orbit_coupling": "Its shift is that of self-consistent two-component PBE0, in a triple-zeta basis with spin–orbit core potentials on heavy atoms. A light degenerate radical has its first-order lowering instead, and a free F, Cl or Br atom has its hydride's shift plus that lowering (an atom's from the DFT code's built-in PBE atom)."}, "check_against_measurements": "On 25 measured binding enthalpies of neutral ligands (mostly CO on transition metals, and amines and ethers on group 13), ωB97M-V is off by a mean of 13 kJ/mol (12%), and misses the marks that were set beforehand. Its changes between like molecules are 52% off, and 23 of the 27 clear ones have the right sign. The other methods' mean errors are PBE0-D3(BJ) 14% (a miss), r²SCAN-D4 17% (a miss), ωB97M(2) 27% (a miss), CCSD(T) 9.9% on 18. CCSD(T)'s leaves out 2 cases with a free Cu atom or opposed spins, withheld by a rule made after this check showed that such values can be far off.", "check_of_the_search": "Of 139 random reactions that were searched again, with 2.5 times the effort and other random starts, 0 of 263 species and 2 of 32 saddles came out over 4 kJ/mol lower. The largest fall in a barrier was 41 kJ/mol (13%). The reaction enthalpies moved by a mean of 0.1 kJ/mol (0.04%). That leaves out 1 whose repeat hadn't ended.", "products_less_reactants": {"enthalpy_at_298_K_kJ_per_mol": {"ωB97M-V": 85.2, "PBE0-D3(BJ)": 75.1, "r²SCAN-D4": 76.2, "ωB97M(2)": 91.0, "CCSD(T)": 89.0}, "agreement": "The 5 values agree on its sign. They span 16 kJ/mol, or 19% of ωB97M-V's.", "its_parts_kJ_per_mol": {"ωB97M-V electronic energy": 93.1, "spin–orbit shift": -0.7, "PBE0-D3(BJ) zero-point energy": -6.7, "heating to 298 K": -0.6}, "PBE0-D3(BJ)_entropy_at_298_K_J_per_mol_K": 174, "ωB97M-V_Gibbs_energy_at_1_bar_kJ_per_mol": {"298 K": 33, "500 K": -2, "700 K": -37}, "D3(BJ)_dispersion's_part_of_PBE0's_value_kJ_per_mol": 25.2}, "the_broken_bond_in_PBE0-D3(BJ)": {"ligand": "thf", "distances_Å": {"W–O": 2.365}, "bond_order": 0.21, "relaxed_force_constant_N_per_m": 63, "ligand's_intrinsic_charge_e": 0.12, "ligand's_Bader_charge_e": 0.05, "electronic_energy_to_part_the_unrelaxed_fragments_kJ_per_mol": 108, "their_relaxation_afterwards_kJ_per_mol": {"the rest": -22, "the ligand": -3}}, "ceilings_on_the_rate": {"method": "A rough ceiling, as no path was searched: the equilibrium constant, times the rate at which the two products would rejoin if every collision of hard spheres 5 Å across did so, and at most kT/h. A barrier to rejoining, a change of spin or the need to line up makes the real rate lower, perhaps by powers of ten. It's the forward rate alone, in the high-pressure limit, so a small molecule at a reactor's pressure can be far slower, and a surface far faster. The rates aren't checked against measurements, and an error of 10 kJ/mol changes one 8-fold at 300 °C. The methods share their entropies, whose error can be tenfold too, and isn't in the spread.", "200 °C": {"log10_of_the_rate_per_s": {"ωB97M-V": 9.4, "PBE0-D3(BJ)": 10.5, "r²SCAN-D4": 10.4, "ωB97M(2)": 8.8, "CCSD(T)": 9.0}, "spread_across_methods_in_powers_of_ten": 1.7, "in_ωB97M-V": {"set_by": "the products' parting", "ΔH_kJ_per_mol": 82, "log10_of_the_prefactor_of_exp(−ΔH/RT)_per_s": 18.5}}, "300 °C": {"log10_of_the_rate_per_s": {"ωB97M-V": 11.0, "PBE0-D3(BJ)": 12.0, "r²SCAN-D4": 11.9, "ωB97M(2)": 10.5, "CCSD(T)": 10.7}, "spread_across_methods_in_powers_of_ten": 1.4, "in_ωB97M-V": {"set_by": "the products' parting", "ΔH_kJ_per_mol": 81, "log10_of_the_prefactor_of_exp(−ΔH/RT)_per_s": 18.4}}, "400 °C": {"log10_of_the_rate_per_s": {"ωB97M-V": 12.1, "PBE0-D3(BJ)": 12.9, "r²SCAN-D4": 12.8, "ωB97M(2)": 11.7, "CCSD(T)": 11.9}, "spread_across_methods_in_powers_of_ten": 1.2, "in_ωB97M-V": {"set_by": "the products' parting", "ΔH_kJ_per_mol": 79, "log10_of_the_prefactor_of_exp(−ΔH/RT)_per_s": 18.3}}}, "species": [{"species": "WOCl4(thf)", "name": "tetrachlorooxo(tetrahydrofuran)tungsten", "formula": "C4H8Cl4O2W", "spin": "singlet", "starts_relaxed": {"by the learned potential": 40, "by DFT, until clearly higher": 2}, "in_PBE0-D3(BJ)": {"bonds_to_the_centre": [{"ligand": "O", "count": 1, "distances_Å": {"W–O": 1.666}, "bond_order": 2.01, "relaxed_force_constant_N_per_m": 997, "ligand's_intrinsic_charge_e": -0.39}, {"ligand": "Cl", "count": 4, "distances_Å": {"W–Cl": 2.306}, "bond_order": 0.83, "relaxed_force_constant_N_per_m": 211, "ligand's_intrinsic_charge_e": -0.32}, {"ligand": "thf", "count": 1, "distances_Å": {"W–O": 2.365}, "bond_order": 0.21, "relaxed_force_constant_N_per_m": 63, "ligand's_intrinsic_charge_e": 0.12}], "angles_degrees": {"Cl–W–Cl": [89, 163, 164], "Cl–W–O": [82, 98], "O–W–O": [180]}, "centre's_charge_e": {"intrinsic": 1.55, "Bader": 2.74}, "dipole_moment_D": 5.68, "highest_filled_level_eV": -8.46, "orbital_gap_eV": 4.14, "zero_point_energy_kJ_per_mol": 337.2, "entropy_at_298_K_J_per_mol_K": 507, "strongest_harmonic_infrared_bands_[cm⁻¹,km/mol]": [[364, 300], [905, 133], [1063, 28], [1078, 172], [3074, 31]], "atoms_Å": "W 0.000 0.000 0.000; O -0.244 0.790 -1.447; Cl -0.137 -2.169 -0.773; Cl -2.200 -0.144 0.668; Cl 0.237 1.850 1.357; Cl 2.296 -0.163 -0.103; C 0.247 -2.750 3.738; C 1.098 -1.585 4.226; C 1.483 -0.919 2.925; O 0.348 -1.120 2.053; C -0.542 -2.109 2.619; H -0.402 -3.167 4.507; H 0.881 -3.550 3.351; H 0.503 -0.908 4.842; H 1.972 -1.894 4.799; H 1.659 0.152 3.001; H 2.350 -1.393 2.463; H -0.832 -2.792 1.823; H -1.429 -1.591 2.988"}}, {"species": "WOCl4", "name": "tetrachlorooxotungsten", "formula": "Cl4OW", "spin": "singlet", "starts_relaxed": {"by the learned potential": 16, "by DFT, until clearly higher": 3}, "in_PBE0-D3(BJ)": {"bonds_to_the_centre": [{"ligand": "O", "count": 1, "distances_Å": {"W–O": 1.662}, "bond_order": 1.98, "relaxed_force_constant_N_per_m": 1019, "ligand's_intrinsic_charge_e": -0.4}, {"ligand": "Cl", "count": 4, "distances_Å": {"W–Cl": 2.281}, "bond_order": 0.89, "relaxed_force_constant_N_per_m": 235, "ligand's_intrinsic_charge_e": -0.28}], "angles_degrees": {"Cl–W–Cl": [87, 152], "Cl–W–O": [104]}, "centre's_charge_e": {"intrinsic": 1.54, "Bader": 2.67}, "dipole_moment_D": 0.58, "highest_filled_level_eV": -8.94, "orbital_gap_eV": 4.01, "zero_point_energy_kJ_per_mol": 23.2, "entropy_at_298_K_J_per_mol_K": 383, "strongest_harmonic_infrared_bands_[cm⁻¹,km/mol]": [[154, 31], [264, 3], [391, 299], [411, 6], [1092, 89]], "atoms_Å": "W 0.000 0.000 0.000; O -0.677 -0.722 1.335; Cl -1.793 0.533 -1.306; Cl 0.365 -1.734 -1.436; Cl 2.242 -0.050 0.422; Cl 0.086 2.213 0.551"}}, {"species": "THF", "name": "tetrahydrofuran", "formula": "C4H8O", "smiles": "C1CCOC1", "spin": "singlet"}], "run_times": ["search over shapes, conformers and spins, with the learned potential OrbMol-v2, 3 runs (6 to 19 atoms): 16 to 127 s each on 4 vCPUs (AMD EPYC).", "PBE0-D3(BJ) relaxations and vibrations, in the DFT code (19 atoms): 470 s on 16 vCPUs (AMD EPYC).", "single points in four functionals, with PBE0's charges and bond orders, in the DFT code (19 atoms): 206 s on 16 vCPUs (AMD EPYC).", "PBE0-D3(BJ) relaxations and vibrations, in the DFT code, 2 runs (6 to 13 atoms): 22 to 598 s each on 4 vCPUs (AMD EPYC).", "single points in four functionals, with PBE0's charges and bond orders, in the DFT code, 2 runs (6 to 13 atoms): 46 to 90 s each on 4 vCPUs (AMD EPYC).", "PBE0 single points without and with spin–orbit coupling, in the DFT code (19 atoms): 44 s on 8 vCPUs (AMD EPYC).", "CCSD(T) in a triple-zeta basis, and MP2 in a quadruple-zeta one, in the DFT code (19 atoms): 47 s on one H200.", "PBE0 single points without and with spin–orbit coupling, in the DFT code, 2 runs (6 to 13 atoms): 5 to 12 s each on 4 vCPUs (AMD EPYC).", "CCSD(T) in a triple-zeta basis, and MP2 in a quadruple-zeta one, in the DFT code, 2 runs (6 to 13 atoms): 18 to 43 s each on 16 vCPUs (AMD EPYC).", "PBE0-D3(BJ) single points of the two unrelaxed fragments, in the DFT code (6 atoms): 16 s on 8 vCPUs (AMD EPYC)."]}